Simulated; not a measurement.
{"fragment": "CH3C(CH)O", "formula": "C3H4O", "face": "NiAl(100)", "about": "Part of a network of reactions for the thermal atomic layer deposition of NiAl on itself. The slab was cut from the crystal at rev-vdW-DF2's lattice (a = 2.881 Å), and is 8.6 Å thick, with its lowest 57% of atoms held and Al outermost. In rev-vdW-DF2 its surface energy is 26% above that of the lowest face that was tried, (110), at chemical potentials midway between those of the film's equilibria with its two neighbouring solids. In rev-vdW-DF2's tests of this slab with Cl, CO and an adatom, a finer k-mesh than the energies' moved an energy of adsorption by up to 0.02 eV (1.4%), a wider cell (where the site was the same) by 0.007 eV (0.4%), and more held layers by 0.03 eV (1.9%), where the percentages are of those energies' mean size.", "method": "Plane-wave PAW DFT. rev-vdW-DF2 made the structures and vibrations, from starts that learned potentials proposed, and r²SCAN+rVV10, optB88-vdW and RPBE are single points on those structures. optB88-vdW is close kin to rev-vdW-DF2, so their agreement shows little, and RPBE has no dispersion, so it binds large fragments too weakly. A star marks what is adsorbed. Each fragment is alone in its cell on a clean face, where a film that grows is crowded and rough. Energies are electronic, with no zero-point energy unless they say so. The slab is Al48Ni36, with its lowest 48 atoms held, in a cell of 1.00 nm² by 25 Å, with a dipole correction. Its k-mesh is 2×2 shifted for structures and 3×3 shifted for energies, which are extrapolated from a Gaussian smearing of 0.2 eV. Each energy had a search for lower electronic states. rev-vdW-DF2's also tested for a magnet, and the other methods have spin only where it found one. Free molecules and solids were relaxed in rev-vdW-DF2 too, in cells and meshes of their own, and each method has one cutoff for them and the slab. Atoms count as bonded within 1.22 times the sum of their covalent radii plus 0.1 Å, and hollows of different stacking aren't told apart. Wavenumbers are with the slab held still, so by the reduced mass the stretch of a bond to one of its atoms is too low, by up to about half where that atom is much the lighter.", "search": "The learned potential PET-MAD relaxed 112 starts, which were made by docking it at random sites. It then tried 64 changes to the lowest. Another learned potential relaxed 144 more starts. DFT relaxed 5 of the proposed structures.", "known_errors": ["Against 9 binding energies of H, O and small molecules on Ru, Rh and Ir, derived from measurements, the mean absolute error was 0.33 eV (29% of the mean size) in rev-vdW-DF2, 0.49 (43%) in r²SCAN+rVV10, 0.33 (29%) in optB88-vdW and 0.29 (25%) in RPBE. In rev-vdW-DF2, all of them were too strong. RPBE's error is mostly that of NH₃ and two alkanes, which it binds too weakly or not at all. In rev-vdW-DF2, 7 differences between them of over 0.2 eV (0.61 on average) were 25% off, and 100% had the right sign. So rev-vdW-DF2 missed our pass mark (0.2 eV and 25%, with differences under 50% off and 85% right in sign). Trends between faces are barely tested. No measured case had a halogen, a precursor or a large ligand, or was on Mo or a compound.", "A random 75 early fragments were searched again, about three times as hard and from another seed. In rev-vdW-DF2 that found a state over 0.1 eV lower (3% of a mean formation energy) in 6 of them, by at most 0.8 eV. The larger ones among them had had about 50 to 65 starts on PET-MAD, where later ones have 112."], "first_starts_that_became_something_else_on_PET-MAD": {"CH3CCH* + O*": 1}, "formation_energy_eV": {"reaction": "3 CH4(g) + H2O(g) → CH3C(CH)O* + 5 H2(g)", "rev-vdW-DF2": 0.93, "r²SCAN+rVV10": 1.14, "optB88-vdW": 0.75, "RPBE": 2.01, "range": "1.26 eV, 104% of their mean size (0.39 eV without RPBE)", "signs": "agree"}, "in_rev-vdW-DF2": {"bonded": "C to 2 Al; O to 1 Al", "bonds_to_the_slab_Å": {"C1–Al(s)": [2.05, 2.15], "O8–Al(s)": [1.83]}, "own_bonds_Å": {"C1–H2": 1.1, "C1–C3": 1.41, "C3–C4": 1.5, "C4–H5": 1.1, "C4–H6": 1.1, "C4–H7": 1.09, "C3–O8": 1.31}, "bader_charge_e": -1.65, "bader_charges_e": {"C1": -1.07, "H2": 0.01, "C3": 0.67, "C4": 0.02, "H5": 0.03, "H6": 0.03, "H7": 0.01, "O8": -1.36}, "work_function_eV": {"clean": 4.22, "with_it": 3.71}, "largest_move_of_a_slab_atom_Å": 0.25, "poses_and_their_eV_above_it_on_the_structures_mesh": [["C to 2 Al; O to 1 Al", 0.0], ["C to 2 Al; O to 2 Al", 0.0]], "structure_Å": "C1 0.00 0.00 1.67; H2 0.58 -0.64 2.35; C3 -0.84 0.89 2.36; C4 -1.09 0.78 3.84; H5 -0.75 1.70 4.33; H6 -2.17 0.71 4.02; H7 -0.58 -0.08 4.28; O8 -1.48 1.89 1.80; Al(s) -0.71 -1.28 0.09; Al(s) 0.90 0.83 0.02; Al(s) -1.54 2.42 0.05"}, "run_times": ["a search for a fragment's poses with the learned potential PET-MAD (92 atoms): 476 s on 16 vCPUs (AMD EPYC).", "relaxations with a learned potential, and not DFT (92 atoms): 24 s on one shared H100.", "rev-vdW-DF2 relaxation of a slab, 6 runs (84 to 92 atoms): 53 to 284 s each on 16 vCPUs (AMD EPYC, Intel Xeon).", "rev-vdW-DF2 single point on a slab, with a search for lower electronic states, 4 runs (84 to 92 atoms): 25 to 534 s each on 16 vCPUs (AMD EPYC, Intel Xeon).", "r²SCAN+rVV10 single point on a slab, with a search for lower electronic states, 2 runs (84 to 92 atoms): 111 to 214 s each on 16 vCPUs (AMD EPYC, Intel Xeon).", "optB88-vdW single point on a slab, with a search for lower electronic states, 2 runs (84 to 92 atoms): 37 to 63 s each on 16 vCPUs (AMD EPYC).", "RPBE single point on a slab, with a search for lower electronic states, 2 runs (84 to 92 atoms): 58 to 62 s each on 16 vCPUs (Intel Xeon).", "rev-vdW-DF2 force constants of an adsorbate by finite differences in the DFT code, 2 runs (92 atoms): 327 to 771 s each on 16 vCPUs (AMD EPYC, Intel Xeon)."]}